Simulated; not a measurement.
{"material": "amorphous Y₀.₉Ge₀.₁O₁.₅₅ on SiGe₃", "family": "amorphous insulators on silicon, germanium and other cubic channels", "design": {"channel": "SiGe3", "host": "Y", "guest": "Ge", "share": 0.1, "nitrogen": 0}, "what": "one periodic stack of amorphous Y₀.₉Ge₀.₁O₁.₅₅ and SiGe₃(001), with two interfaces", "formula": "Y42Ge69O89Si24", "method": "A stack is periodic, with two abrupt interfaces on SiGe₃(001), and has no native oxide, interlayer, hydrogen or fixed charge. The insulator has just enough extra anions to take the electrons of the faces' cut bonds. The channel is an unstrained, ordered cell of eight atoms, and not a random alloy. The insulator was melted and quenched between the faces by the learned potential PET-MAD, with every mass set to 25 u, under restraints that keep the channel whole, its back bonds free of anions, the anions apart and the film unpolarised. Then r²SCAN relaxed it for up to about eight steps at one k-point, with the channel's inner planes held, and lined up the two sides by the potentials at their atoms. The insulator's edges are medians over 6 cells of the glass alone, which PET-MAD quenched and r²SCAN relaxed. They are from PBE0 with 1/ε∞ of exact exchange, in one snapshot of PET-MAD's zero-point and 300 K vibrations. The channel's edges are HSE06's at r²SCAN's lattice, with the valence edge raised as spin–orbit coupling raises r²SCAN's. The code is our DFT code, but for the channel's lattice and spin–orbit shift and the glass's ε∞, which are VASP's.", "check_against_measurements": {"summary": "This method failed its check, against internal photoemission from one group on 12 channels and photoemission from seven groups on silicon. Between channels, a change in the insulator's conduction edge over the channel's valence edge was 0.68 eV off (root mean square), where 0.5 was allowed and predicting no change gives 0.70. A change of insulator was 0.69 eV off for electrons, against 0.64, and 0.87 for holes, against 0.92. Without silica, both were about twice as far off as predicting no change. Against internal photoemission, the conduction edges of insulators other than silica lay 0.5 eV too low on silicon, on average, and 0.5 eV too high on germanium. Barriers for holes were 0.7 eV too high on average, and Al₂O₃'s and HfO₂'s on silicon 0.9 to 2.3 eV too high. Nine of the alloy channels weren't compared, SiGe among them. The channel's gap, which the barrier for electrons subtracts, is unchecked, as are the density, the permittivity and the bonds.", "properties": {}}, "caveats": ["The potential feels no long-range field, and it sets where the ions near the interface end up, and so the interface's dipole. Melting eight pairs again in r²SCAN moved their mean barriers by up to 0.7 eV, and the standard errors leave that out.", "A stack has a gap if r²SCAN gives it over 0.3 eV at its one k-point. The others are averaged in, and the mean is unsound if they are the majority.", "By our own rule, a cell is partly crystallised if its cations' strongest Bragg peak is over half a perfect crystal's. Glassy ones have 0.15 to 0.4 of it, and some lie between.", "The hybrid's gaps of these glasses can miss those of real films by about 2 eV either way. Silica's is 9.9 eV against a measured 8.9 (Afanas'ev and Stesmans, 2000)."], "this_stack": {"electron_barrier_ev": 2.075, "hole_barrier_ev": 2.775, "r2scan_gap_at_one_k_point_ev": 0.708}, "mean_of_all_stacks": {"electron_barrier_ev": 1.948, "hole_barrier_ev": 2.901, "percent_with_a_gap": 100.0}, "partly_crystallised": false, "strongest_bragg_peak_of_the_cations": 0.324, "mean_atom_of_the_channel_faces": {"bonds_to_insulator_anions": 2.125, "bonds_to_insulator_cations": 0.0, "bonds_along_the_face": 0.0, "share_with_under_four_bonds": 0.0}, "largest_force_left_ev_angstrom": 1.616, "quench_ps": 13.8, "structure_from_learned_potential": {"lattice_angstrom": [[11.229, 0.0, 0.0], [0.0, 11.229, 0.0], [0.0, 0.0, 31.508]], "sites_fractional": [["Ge", 0.988, 0.9901, 0.4369], ["Ge", 0.2459, 0.2681, 0.4529], ["Ge", 0.9897, 0.4913, 0.4374], ["Ge", 0.2737, 0.7882, 0.4472], ["Ge", 0.4872, 0.9926, 0.4443], ["Ge", 0.7619, 0.2828, 0.4481], ["Ge", 0.4501, 0.4842, 0.4789], ["Ge", 0.7666, 0.783, 0.4404], ["Ge", 0.362, 0.1305, 0.4041], ["Ge", 0.3799, 0.6171, 0.4119], ["Ge", 0.8656, 0.1347, 0.4004], ["Ge", 0.8661, 0.6278, 0.3981], ["Si", 0.1337, 0.3793, 0.3988], ["Si", 0.1291, 0.8756, 0.3974], ["Si", 0.612, 0.3959, 0.407], ["Si", 0.6245, 0.8866, 0.3975], ["Si", 0.2497, 0.0023, 0.3566], ["Si", 0.2571, 0.5048, 0.3589], ["Si", 0.75, 0.0057, 0.3556], ["Si", 0.7404, 0.4948, 0.3576], ["Ge", 0.0037, 0.2521, 0.3571], ["Ge", 0.0026, 0.749, 0.3559], ["Ge", 0.5039, 0.2554, 0.3608], ["Ge", 0.5003, 0.7455, 0.36], ["Ge", 0.1264, 0.1236, 0.3118], ["Ge", 0.3736, 0.3764, 0.3118], ["Ge", 0.1264, 0.6236, 0.3118], ["Ge", 0.3736, 0.8764, 0.3118], ["Ge", 0.6264, 0.1236, 0.3118], ["Ge", 0.8736, 0.3764, 0.3118], ["Ge", 0.6264, 0.6236, 0.3118], ["Ge", 0.8736, 0.8764, 0.3118], ["Ge", 0.0014, 0.9986, 0.2663], ["Ge", 0.2486, 0.2514, 0.2663], ["Ge", 0.0014, 0.4986, 0.2663], ["Ge", 0.2486, 0.7514, 0.2663], ["Ge", 0.5014, 0.9986, 0.2663], ["Ge", 0.7486, 0.2514, 0.2663], ["Ge", 0.5014, 0.4986, 0.2663], ["Ge", 0.7486, 0.7514, 0.2663], ["Ge", 0.3736, 0.1236, 0.2218], ["Ge", 0.3736, 0.6236, 0.2218], ["Ge", 0.8736, 0.1236, 0.2218], ["Ge", 0.8736, 0.6236, 0.2218], ["Si", 0.1264, 0.3764, 0.2217], ["Si", 0.1264, 0.8764, 0.2217], ["Si", 0.6264, 0.3764, 0.2217], ["Si", 0.6264, 0.8764, 0.2217], ["Si", 0.2486, 0.9986, 0.1782], ["Si", 0.2486, 0.4986, 0.1782], ["Si", 0.7486, 0.9986, 0.1782], ["Si", 0.7486, 0.4986, 0.1782], ["Ge", 0.0014, 0.2514, 0.1782], ["Ge", 0.0014, 0.7514, 0.1782], ["Ge", 0.5014, 0.2514, 0.1782], ["Ge", 0.5014, 0.7514, 0.1782], ["Ge", 0.1264, 0.1236, 0.1336], ["Ge", 0.3736, 0.3764, 0.1336], ["Ge", 0.1264, 0.6236, 0.1336], ["Ge", 0.3736, 0.8764, 0.1336], ["Ge", 0.6264, 0.1236, 0.1336], ["Ge", 0.8736, 0.3764, 0.1336], ["Ge", 0.6264, 0.6236, 0.1336], ["Ge", 0.8736, 0.8764, 0.1336], ["Ge", 0.0014, 0.9998, 0.0863], ["Ge", 0.2491, 0.2496, 0.0876], ["Ge", 0.0101, 0.4936, 0.0877], ["Ge", 0.2489, 0.7473, 0.0875], ["Ge", 0.5097, 0.9963, 0.0868], ["Ge", 0.7531, 0.246, 0.0872], ["Ge", 0.498, 0.5066, 0.0878], ["Ge", 0.7488, 0.7502, 0.086], ["Ge", 0.3772, 0.1235, 0.0452], ["Ge", 0.3732, 0.6282, 0.0397], ["Ge", 0.8627, 0.1054, 0.0385], ["Ge", 0.8819, 0.6165, 0.0455], ["Si", 0.1368, 0.3758, 0.0398], ["Si", 0.1354, 0.8787, 0.0437], ["Si", 0.6352, 0.3892, 0.0481], ["Si", 0.6452, 0.89, 0.0391], ["Si", 0.2738, 0.9861, 0.0001], ["Si", 0.2877, 0.4674, 0.9954], ["Si", 0.7963, 0.9502, 0.9709], ["Si", 0.7743, 0.4826, 0.0008], ["Ge", 0.989, 0.2599, 0.9992], ["Ge", 0.9976, 0.7553, 0.003], ["Ge", 0.5068, 0.2657, 0.0072], ["Ge", 0.4889, 0.7838, 0.998], ["O", 0.3837, 0.4778, 0.8791], ["O", 0.3552, 0.0626, 0.547], ["O", 0.1102, 0.1267, 0.7378], ["O", 0.3864, 0.9075, 0.9809], ["Y", 0.4532, 0.5577, 0.7144], ["Y", 0.543, 0.0661, 0.9176], ["Y", 0.2266, 0.7827, 0.7711], ["Y", 0.9729, 0.3867, 0.5299], ["O", 0.8327, 0.6655, 0.7774], ["O", 0.4154, 0.3634, 0.7186], ["O", 0.7715, 0.8027, 0.577], ["Y", 0.9501, 0.784, 0.8229], ["Y", 0.6932, 0.6382, 0.5459], ["O", 0.5785, 0.1733, 0.7], ["O", 0.2783, 0.8597, 0.7096], ["O", 0.0504, 0.5406, 0.4858], ["Y", 0.2285, 0.0572, 0.6254], ["Y", 0.5193, 0.5195, 0.9283], ["O", 0.5021, 0.2472, 0.5613], ["O", 0.879, 0.0441, 0.9465], ["O", 0.1861, 0.4259, 0.8306], ["O", 0.0698, 0.8983, 0.7743], ["O", 0.3486, 0.1365, 0.6737], ["O", 0.9495, 0.3505, 0.6573], ["O", 0.872, 0.1444, 0.703], ["Y", 0.9384, 0.8918, 0.6091], ["O", 0.5202, 0.7119, 0.9504], ["O", 0.5992, 0.44, 0.6851], ["O", 0.7907, 0.9878, 0.6405], ["O", 0.3077, 0.9287, 0.8121], ["Ge", 0.0472, 0.5224, 0.9556], ["O", 0.3826, 0.3341, 0.476], ["O", 0.8443, 0.3278, 0.8772], ["O", 0.8464, 0.3565, 0.9903], ["O", 0.0621, 0.6875, 0.9577], ["O", 0.4802, 0.9215, 0.8733], ["O", 0.735, 0.238, 0.5003], ["O", 0.1662, 0.2644, 0.5023], ["O", 0.1528, 0.1851, 0.8652], ["Y", 0.7682, 0.4612, 0.6537], ["O", 0.5832, 0.4895, 0.509], ["O", 0.6247, 0.5175, 0.5993], ["Y", 0.642, 0.2958, 0.8489], ["O", 0.0743, 0.6643, 0.7339], ["O", 0.7275, 0.4666, 0.8196], ["O", 0.7038, 0.1207, 0.882], ["O", 0.9747, 0.977, 0.8515], ["Y", 0.2777, 0.2326, 0.7279], ["O", 0.3256, 0.1675, 0.7911], ["O", 0.9437, 0.2312, 0.5656], ["O", 0.4723, 0.1803, 0.8681], ["O", 0.7048, 0.7626, 0.4911], ["O", 0.0377, 0.0471, 0.6443], ["Y", 0.7544, 0.9439, 0.5236], ["O", 0.6062, 0.614, 0.8753], ["O", 0.2135, 0.9156, 0.8934], ["O", 0.3831, 0.9096, 0.6266], ["Y", 0.7118, 0.0362, 0.7044], ["O", 0.823, 0.487, 0.5518], ["O", 0.8642, 0.6256, 0.6723], ["O", 0.1136, 0.6761, 0.8222], ["O", 0.0351, 0.8135, 0.6667], ["O", 0.392, 0.8838, 0.4694], ["Y", 0.4347, 0.9614, 0.6958], ["O", 0.8694, 0.832, 0.9826], ["Y", 0.0179, 0.3274, 0.8497], ["O", 0.2717, 0.6966, 0.5833], ["Y", 0.5997, 0.3199, 0.7462], ["Y", 0.2063, 0.5803, 0.875], ["Ge", 0.3318, 0.8658, 0.8642], ["O", 0.5692, 0.6389, 0.7629], ["Ge", 0.5053, 0.0996, 0.5417], ["O", 0.7071, 0.8798, 0.8254], ["O", 0.6777, 0.9256, 0.9429], ["O", 0.22, 0.7676, 0.499], ["Y", 0.4369, 0.5781, 0.5959], ["Y", 0.0752, 0.0527, 0.9122], ["O", 0.1865, 0.2176, 0.5942], ["Y", 0.8108, 0.0541, 0.8192], ["Y", 0.1284, 0.0642, 0.8063], ["O", 0.959, 0.1901, 0.8014], ["O", 0.192, 0.0587, 0.9685], ["O", 0.6556, 0.1691, 0.7925], ["Y", 0.4811, 0.048, 0.8099], ["O", 0.8245, 0.9415, 0.7515], ["O", 0.0768, 0.0489, 0.4759], ["O", 0.3518, 0.5133, 0.5265], ["Y", 0.6668, 0.7949, 0.8866], ["Y", 0.791, 0.2319, 0.9327], ["O", 0.9122, 0.9951, 0.5526], ["O", 0.6418, 0.3796, 0.9114], ["Y", 0.1801, 0.6032, 0.533], ["Ge", 0.8228, 0.5096, 0.7782], ["Y", 0.6773, 0.8006, 0.7605], ["O", 0.6111, 0.0175, 0.5702], ["O", 0.3993, 0.649, 0.6591], ["Y", 0.305, 0.3175, 0.5532], ["O", 0.3548, 0.3989, 0.6171], ["Y", 0.4825, 0.5725, 0.8213], ["Y", 0.3363, 0.8591, 0.5514], ["O", 0.0243, 0.5056, 0.8984], ["O", 0.143, 0.3748, 0.7179], ["Y", 0.795, 0.5258, 0.8879], ["O", 0.7328, 0.5507, 0.9587], ["O", 0.5384, 0.9511, 0.756], ["O", 0.8943, 0.3761, 0.4603], ["O", 0.87, 0.8972, 0.4615], ["Y", 0.075, 0.0967, 0.5411], ["O", 0.1248, 0.4487, 0.5695], ["O", 0.3498, 0.713, 0.8551], ["O", 0.4953, 0.3782, 0.8073], ["Y", 0.8813, 0.1779, 0.6291], ["Y", 0.5048, 0.2932, 0.6503], ["Y", 0.2456, 0.7586, 0.6489], ["O", 0.2245, 0.5122, 0.9514], ["Y", 0.6135, 0.866, 0.6152], ["Y", 0.6789, 0.3504, 0.555], ["O", 0.7074, 0.2855, 0.6217], ["Y", 0.134, 0.4002, 0.6372], ["O", 0.408, 0.3886, 0.9812], ["O", 0.5212, 0.7452, 0.5682], ["O", 0.3226, 0.6, 0.7677], ["Y", 0.1454, 0.5136, 0.7692], ["Y", 0.9998, 0.9805, 0.7132], ["O", 0.9656, 0.444, 0.7896], ["O", 0.1196, 0.5919, 0.6522], ["Ge", 0.009, 0.6633, 0.6836], ["O", 0.0037, 0.2368, 0.944], ["O", 0.1566, 0.9305, 0.5779], ["O", 0.8402, 0.7114, 0.8764], ["O", 0.7894, 0.4116, 0.7351], ["O", 0.6084, 0.8692, 0.6837], ["O", 0.5927, 0.1884, 0.969], ["Y", 0.3342, 0.3009, 0.8456], ["O", 0.5646, 0.048, 0.4908], ["Y", 0.9655, 0.2841, 0.7339]]}, "structure_after_r2scan": {"lattice_angstrom": [[11.229, 0.0, 0.0], [0.0, 11.229, 0.0], [0.0, 0.0, 31.508]], "sites_fractional": [["Ge", 0.9812, 0.9899, 0.4366], ["Ge", 0.2429, 0.2726, 0.4497], ["Ge", 0.99, 0.4985, 0.4337], ["Ge", 0.2707, 0.7889, 0.4469], ["Ge", 0.4875, 0.9901, 0.4409], ["Ge", 0.7603, 0.2894, 0.446], ["Ge", 0.431, 0.4958, 0.4796], ["Ge", 0.7587, 0.7833, 0.4386], ["Ge", 0.3623, 0.1333, 0.4036], ["Ge", 0.3733, 0.6188, 0.4122], ["Ge", 0.8608, 0.1343, 0.4], ["Ge", 0.8624, 0.6317, 0.3967], ["Si", 0.1309, 0.382, 0.3965], ["Si", 0.1277, 0.8799, 0.398], ["Si", 0.6084, 0.4046, 0.4054], ["Si", 0.6225, 0.8858, 0.3946], ["Si", 0.2502, 0.0036, 0.3562], ["Si", 0.2574, 0.5048, 0.3575], ["Si", 0.7499, 0.0049, 0.354], ["Si", 0.7416, 0.4938, 0.3563], ["Ge", 0.0008, 0.2508, 0.3563], ["Ge", 0.0033, 0.7512, 0.3556], ["Ge", 0.506, 0.2579, 0.3598], ["Ge", 0.4976, 0.7434, 0.359], ["Ge", 0.1264, 0.1236, 0.3118], ["Ge", 0.3736, 0.3764, 0.3118], ["Ge", 0.1264, 0.6236, 0.3118], ["Ge", 0.3736, 0.8764, 0.3118], ["Ge", 0.6264, 0.1236, 0.3118], ["Ge", 0.8736, 0.3764, 0.3118], ["Ge", 0.6264, 0.6236, 0.3118], ["Ge", 0.8736, 0.8764, 0.3118], ["Ge", 0.0014, 0.9986, 0.2663], ["Ge", 0.2486, 0.2514, 0.2663], ["Ge", 0.0014, 0.4986, 0.2663], ["Ge", 0.2486, 0.7514, 0.2663], ["Ge", 0.5014, 0.9986, 0.2663], ["Ge", 0.7486, 0.2514, 0.2663], ["Ge", 0.5014, 0.4986, 0.2663], ["Ge", 0.7486, 0.7514, 0.2663], ["Ge", 0.3736, 0.1236, 0.2218], ["Ge", 0.3736, 0.6236, 0.2218], ["Ge", 0.8736, 0.1236, 0.2218], ["Ge", 0.8736, 0.6236, 0.2218], ["Si", 0.1264, 0.3764, 0.2217], ["Si", 0.1264, 0.8764, 0.2217], ["Si", 0.6264, 0.3764, 0.2217], ["Si", 0.6264, 0.8764, 0.2217], ["Si", 0.2486, 0.9986, 0.1782], ["Si", 0.2486, 0.4986, 0.1782], ["Si", 0.7486, 0.9986, 0.1782], ["Si", 0.7486, 0.4986, 0.1782], ["Ge", 0.0014, 0.2514, 0.1782], ["Ge", 0.0014, 0.7514, 0.1782], ["Ge", 0.5014, 0.2514, 0.1782], ["Ge", 0.5014, 0.7514, 0.1782], ["Ge", 0.1264, 0.1236, 0.1336], ["Ge", 0.3736, 0.3764, 0.1336], ["Ge", 0.1264, 0.6236, 0.1336], ["Ge", 0.3736, 0.8764, 0.1336], ["Ge", 0.6264, 0.1236, 0.1336], ["Ge", 0.8736, 0.3764, 0.1336], ["Ge", 0.6264, 0.6236, 0.1336], ["Ge", 0.8736, 0.8764, 0.1336], ["Ge", 0.0021, 0.9921, 0.0838], ["Ge", 0.2486, 0.2477, 0.0884], ["Ge", 0.0075, 0.4938, 0.0869], ["Ge", 0.2467, 0.7472, 0.0871], ["Ge", 0.5079, 0.9966, 0.0872], ["Ge", 0.7475, 0.2446, 0.0848], ["Ge", 0.4978, 0.5051, 0.0876], ["Ge", 0.7499, 0.7455, 0.0872], ["Ge", 0.3719, 0.1192, 0.0455], ["Ge", 0.3678, 0.6237, 0.0394], ["Ge", 0.8811, 0.1216, 0.0326], ["Ge", 0.8755, 0.613, 0.0435], ["Si", 0.1348, 0.3708, 0.04], ["Si", 0.1325, 0.8713, 0.04], ["Si", 0.6278, 0.3847, 0.0455], ["Si", 0.6346, 0.8733, 0.0406], ["Si", 0.2732, 0.9841, 0.9988], ["Si", 0.2789, 0.4652, 0.9959], ["Si", 0.7572, 0.9262, 0.981], ["Si", 0.7654, 0.4788, 0.9993], ["Ge", 0.9903, 0.2712, 0.9917], ["Ge", 0.9874, 0.7514, 0.9998], ["Ge", 0.4953, 0.2607, 0.0066], ["Ge", 0.48, 0.7753, 0.9969], ["O", 0.3685, 0.4604, 0.8792], ["O", 0.3548, 0.0457, 0.5451], ["O", 0.0905, 0.1066, 0.7369], ["O", 0.3885, 0.9082, 0.9791], ["Y", 0.4309, 0.5412, 0.7165], ["Y", 0.5209, 0.0466, 0.9185], ["Y", 0.2061, 0.7633, 0.7719], ["Y", 0.9511, 0.382, 0.523], ["O", 0.818, 0.6476, 0.7796], ["O", 0.3957, 0.3463, 0.7178], ["O", 0.7765, 0.8041, 0.5718], ["Y", 0.9308, 0.7707, 0.8255], ["Y", 0.685, 0.6407, 0.5432], ["O", 0.566, 0.1611, 0.7018], ["O", 0.2653, 0.8353, 0.7119], ["O", 0.039, 0.5407, 0.4844], ["Y", 0.2087, 0.0475, 0.6272], ["Y", 0.5024, 0.5097, 0.9282], ["O", 0.4967, 0.2414, 0.5464], ["O", 0.8249, 0.0575, 0.9771], ["O", 0.1663, 0.4071, 0.8321], ["O", 0.0492, 0.8806, 0.775], ["O", 0.3334, 0.1224, 0.6744], ["O", 0.9125, 0.3347, 0.661], ["O", 0.8497, 0.1257, 0.7032], ["Y", 0.9379, 0.8924, 0.6065], ["O", 0.5121, 0.7064, 0.9487], ["O", 0.5785, 0.4284, 0.6869], ["O", 0.7793, 0.969, 0.6425], ["O", 0.2901, 0.9116, 0.8123], ["Ge", 0.038, 0.5177, 0.9557], ["O", 0.3752, 0.3439, 0.4723], ["O", 0.823, 0.3127, 0.877], ["O", 0.8424, 0.3566, 0.9855], ["O", 0.05, 0.6813, 0.9544], ["O", 0.4704, 0.904, 0.8708], ["O", 0.7573, 0.2577, 0.5012], ["O", 0.1639, 0.2546, 0.4983], ["O", 0.1453, 0.1661, 0.8638], ["Y", 0.7452, 0.4523, 0.656], ["O", 0.5667, 0.4965, 0.5081], ["O", 0.6247, 0.5237, 0.5984], ["Y", 0.622, 0.2789, 0.8499], ["O", 0.0716, 0.6445, 0.7278], ["O", 0.7008, 0.451, 0.8201], ["O", 0.6884, 0.1053, 0.8847], ["O", 0.9634, 0.9637, 0.8553], ["Y", 0.254, 0.22, 0.7275], ["O", 0.3078, 0.1509, 0.7897], ["O", 0.9528, 0.2594, 0.5772], ["O", 0.4553, 0.1614, 0.868], ["O", 0.6938, 0.7656, 0.4888], ["O", 0.0204, 0.0435, 0.6451], ["Y", 0.7526, 0.9479, 0.5217], ["O", 0.5901, 0.6004, 0.8752], ["O", 0.2116, 0.8963, 0.8961], ["O", 0.3403, 0.8946, 0.6285], ["Y", 0.6899, 0.0176, 0.7074], ["O", 0.8109, 0.4896, 0.5443], ["O", 0.8382, 0.6154, 0.6765], ["O", 0.0929, 0.6588, 0.8224], ["O", 0.0164, 0.7986, 0.6646], ["O", 0.3931, 0.8815, 0.4652], ["Y", 0.4137, 0.9433, 0.6955], ["O", 0.8661, 0.8328, 0.9761], ["Y", 0.0006, 0.3076, 0.8526], ["O", 0.2568, 0.6883, 0.5854], ["Y", 0.5821, 0.3051, 0.7473], ["Y", 0.1902, 0.5628, 0.8745], ["Ge", 0.3225, 0.8473, 0.8633], ["O", 0.5506, 0.6249, 0.7638], ["Ge", 0.5006, 0.0896, 0.537], ["O", 0.706, 0.8599, 0.8281], ["O", 0.6642, 0.9162, 0.942], ["O", 0.2228, 0.7622, 0.4991], ["Y", 0.4301, 0.5742, 0.5965], ["Y", 0.0834, 0.0371, 0.9095], ["O", 0.1869, 0.2105, 0.5932], ["Y", 0.7957, 0.0403, 0.8219], ["Y", 0.1117, 0.0482, 0.804], ["O", 0.943, 0.1715, 0.8028], ["O", 0.2005, 0.0602, 0.9651], ["O", 0.6396, 0.152, 0.7944], ["Y", 0.4625, 0.0344, 0.8088], ["O", 0.8065, 0.924, 0.7529], ["O", 0.0484, 0.0434, 0.4811], ["O", 0.3366, 0.5163, 0.5266], ["Y", 0.6553, 0.7775, 0.8892], ["Y", 0.7613, 0.225, 0.9343], ["O", 0.8868, 0.0284, 0.5597], ["O", 0.6243, 0.3677, 0.9127], ["Y", 0.1629, 0.6028, 0.534], ["Ge", 0.8028, 0.4923, 0.7805], ["Y", 0.6647, 0.7823, 0.7649], ["O", 0.6065, 0.0133, 0.5681], ["O", 0.3787, 0.6267, 0.6602], ["Y", 0.3005, 0.3168, 0.5499], ["O", 0.3761, 0.3878, 0.6086], ["Y", 0.4663, 0.5544, 0.8216], ["Y", 0.3272, 0.8509, 0.5559], ["O", 0.0108, 0.4878, 0.8998], ["O", 0.1158, 0.3557, 0.7234], ["Y", 0.7777, 0.5091, 0.8877], ["O", 0.7198, 0.5454, 0.9574], ["O", 0.5271, 0.933, 0.7563], ["O", 0.8995, 0.374, 0.4516], ["O", 0.8635, 0.8948, 0.4598], ["Y", 0.0631, 0.1049, 0.5436], ["O", 0.1156, 0.4356, 0.5615], ["O", 0.3348, 0.6946, 0.855], ["O", 0.476, 0.3592, 0.8072], ["Y", 0.8482, 0.1633, 0.6291], ["Y", 0.4843, 0.28, 0.653], ["Y", 0.2242, 0.734, 0.6521], ["O", 0.2143, 0.5075, 0.9517], ["Y", 0.6236, 0.8631, 0.6137], ["Y", 0.6591, 0.3573, 0.5544], ["O", 0.6808, 0.2792, 0.6193], ["Y", 0.0752, 0.368, 0.6239], ["O", 0.3966, 0.3837, 0.9812], ["O", 0.5122, 0.7473, 0.5694], ["O", 0.3028, 0.579, 0.7705], ["Y", 0.1209, 0.4977, 0.7708], ["Y", 0.9761, 0.9637, 0.7128], ["O", 0.9429, 0.4268, 0.7938], ["O", 0.08, 0.5686, 0.644], ["Ge", 0.9875, 0.6454, 0.6804], ["O", 0.9867, 0.2137, 0.9392], ["O", 0.129, 0.9346, 0.5753], ["O", 0.8269, 0.6927, 0.878], ["O", 0.7694, 0.3966, 0.7371], ["O", 0.5832, 0.8638, 0.6794], ["O", 0.5721, 0.1781, 0.9672], ["Y", 0.3173, 0.2843, 0.8451], ["O", 0.5694, 0.0425, 0.4872], ["Y", 0.9417, 0.2672, 0.7347]]}, "definitions": "The barrier for holes is the channel's valence edge less the insulator's, and that for electrons is the insulator's conduction edge less the channel's. By our own rule, the glass's valence edge passes over one filled level for every 20 anions, which in oxides usually puts it 0.2 to 0.7 eV under the highest, and with nitrogen can put it further. Its conduction edge passes over up to as many empty levels that are spread over fewer than ten atoms.", "run_times": ["r²SCAN and HSE06 on the channel's crystal in our DFT code (8 atoms): 227 s on 16 vCPUs (AMD EPYC).", "melt, quench and vibrations of the glass with PET-MAD, 6 runs (102 atoms): 1,871 to 2,414 s each on 4 vCPUs (AMD EPYC).", "r²SCAN relaxation of the glass in our DFT code, 6 runs (102 atoms): 98 to 624 s each on 16 vCPUs (AMD EPYC, Intel Xeon).", "levels of the glass in our DFT code, once with HSE06 and twice with dielectric-dependent PBE0, 6 runs (102 atoms): 243 to 531 s each on 16 vCPUs (AMD EPYC, Intel Xeon).", "melt and quench of the insulator on the channel with PET-MAD, 10 runs (224 atoms): 868 to 2,345 s each on 16 vCPUs (AMD EPYC).", "r²SCAN relaxation of the stack in our DFT code, 10 runs (224 atoms): 247 to 515 s each on 16 vCPUs (AMD EPYC, Intel Xeon)."]}